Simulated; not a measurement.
{"step": "CNC(CH2)NC* → CH2CNC* + CN*", "covered_by": "CN*, 4 in the cell, or 3.9 a nm²", "face": "Ru(0001)", "about": "Part of a network of reactions for the thermal atomic layer deposition of Ru on itself. The slab was cut from the crystal at rev-vdW-DF2's lattice (a = 2.711, c = 4.276 Å), and is 6.4 Å thick, with its lowest 50% of atoms held. In rev-vdW-DF2's tests of this slab with Cl, CO and an adatom, a finer k-mesh than the energies' moved an energy of adsorption by up to 0.01 eV (0.5%), a wider cell (where the site was the same) by 0.01 eV (0.6%), and more held layers by 0.07 eV (3.3%), where the percentages are of those energies' mean size.", "method": "Plane-wave PAW DFT in our DFT code. rev-vdW-DF2 made the structures and vibrations, from starts that learned potentials proposed, and r²SCAN+rVV10, optB88-vdW and RPBE are single points on those structures. optB88-vdW is close kin to rev-vdW-DF2, so their agreement shows little. RPBE has no dispersion, so it binds large fragments too weakly, to the slab and to each other. A star marks what is adsorbed. Energies are electronic, with no zero-point energy unless they say so. PET-MAD ran with D3 dispersion. The slab is Ru64, with its lowest 32 atoms held, in a cell of 1.02 nm² by 22.5 Å, with a dipole correction. Its k-mesh is 2×2 shifted for structures and 3×3 shifted for energies, which are extrapolated from a Gaussian smearing of 0.2 eV. Each energy had a search for lower electronic states. rev-vdW-DF2's also tested for a magnet, and the other methods have spin only where it found one. In a bond or a structure the slab's atoms are marked (s) and the layer's (l), and z is from the slab's highest atom under the layer alone. Atoms count as bonded within 1.22 times the sum of their covalent radii plus 0.1 Å, and hollows of different stacking aren't told apart. Wavenumbers are with the slab held still, so by the reduced mass the stretch of a bond to one of its atoms is too low, by up to about half where that atom is much the lighter. The layer is held still too, so the stretch of a heavy atom's bond to one of its light atoms can be several times too low. The layer's copies are spectators, and whatever the equation names is added to them. Every structure has that same count, which stay whole on the slab but are arranged anew, and its energy is taken against the layer alone, as its own search arranged it, which needn't be the lowest way. What is added can squeeze the spectators into the rest of a small cell, which can cost more than on a wide face at this coverage. Only a metal atom that is added, bare or in a complex, may bond to spectators, and not if one of its ligands is their like. Any other bond to one counts as another species, and so as another step. Whether such a layer would form, or last at a process's temperature, isn't tested here. Each reactant and product is at its lowest found, in a cell of its own with the whole layer.", "the_layer_alone_in_rev-vdW-DF2": {"copies_by_their_bonds": {"C to 3 Ru; N to 2 Ru": 4}}, "search": "The learned potential PET-MAD began 18 scans and 40 guesses with the bonds half made, tried tops in 112 further arrangements of the spectators, and refined the lowest. DFT tried 3 of its lowest paths, and a lower one may exist. Moves between sites, of the spectators too, are taken to be faster than the step.", "known_errors": ["Against 15 barriers of small molecules on Ru, Rh, Ir and NiAl, derived from measurements (three are those of functionals that match molecular beams, one of them RPBE), the mean absolute error was 0.41 eV (46% of the mean size) in rev-vdW-DF2, 0.50 (55%) in r²SCAN+rVV10, 0.35 (39%) in optB88-vdW and 0.16 (18%) in RPBE. On average rev-vdW-DF2 put the 7 from the gas 0.56 eV (77%) too low, the 5 splittings on the surface 0.29 eV (31%) too low and the 3 recombinations 0.28 eV (22%) too high. In rev-vdW-DF2, 29 differences between them of over 0.2 eV (0.87 on average) were 58% off, and 86% had the right sign. So rev-vdW-DF2 missed our pass mark (0.2 eV and 25%, with differences under 50% off and 85% right in sign). RPBE met it. Trends between faces are barely tested. No measured case had a halogen, a precursor or a large ligand, or was on Mo or a silicide.", "That check is of clean faces. Among spectators only two values were checked, water's binding among O on Ru and CO's barrier to burning among O on Rh (with 0.44 of a layer, against the measured 0.5), and the mean absolute error was 0.18 eV (20% of the mean size) in rev-vdW-DF2, 0.33 (37%) in r²SCAN+rVV10, 0.18 (21%) in optB88-vdW and 0.27 (30%) in RPBE. These are too few for a pass.", "A lower arrangement may exist. A fragment that is no step's reactant has seldom had such a start.", "Of 161 random states and tops on covered faces, a search twice as long from another seed found one lower by over 0.1 eV for 29 (18%), by 1.12 eV at most, and only a higher one for 25. It found one for 1 of the 2 that had none.", "In 14 random cases with no spin in the narrower cells, VASP's r²SCAN+rVV10 gave the saddles' heights over their two ends within 0.008 eV of this program's on average (1.0% of their mean size), and 0.04 eV at worst."], "outcome": "The top is a saddle that was converged on DFT's forces, with a negative curvature along its mode. DFT relaxations from its two sides gave the structures before and after it. Those could stop at 0.05 eV/Å, so either may be a shelf and no true minimum.", "top_above_the_reactants_eV": {"covered": {"rev-vdW-DF2": 1.13, "r²SCAN+rVV10": 1.2, "optB88-vdW": 1.13, "RPBE": 1.13, "range": "0.07 eV, 6% of their mean size (0.07 eV without RPBE)"}, "clean": {"rev-vdW-DF2": 1.08, "r²SCAN+rVV10": 1.14, "optB88-vdW": 1.07, "RPBE": 1.06}}, "top_above_the_products_eV": {"covered": {"rev-vdW-DF2": 0.47, "r²SCAN+rVV10": 0.53, "optB88-vdW": 0.54, "RPBE": 0.57, "range": "0.10 eV, 19% of their mean size (0.07 eV without RPBE)"}, "clean": {"rev-vdW-DF2": 0.91, "r²SCAN+rVV10": 1.03, "optB88-vdW": 0.93, "RPBE": 1.0}}, "reaction_energy_eV": {"covered": {"rev-vdW-DF2": 0.66, "r²SCAN+rVV10": 0.67, "optB88-vdW": 0.59, "RPBE": 0.56, "range": "0.11 eV, 18% of their mean size (0.08 eV without RPBE)", "signs": "agree"}, "clean": {"rev-vdW-DF2": 0.17, "r²SCAN+rVV10": 0.11, "optB88-vdW": 0.14, "RPBE": 0.07}}, "rise_of_the_top_from_the_clean_face_eV": {"rev-vdW-DF2": 0.65, "r²SCAN+rVV10": 0.74, "optB88-vdW": 0.53, "RPBE": 0.8, "range": "0.27 eV, 40% of their mean size (0.21 eV without RPBE)", "signs": "agree"}, "rates": {"about": "By transition-state theory, at kT/h over the highest in free energy of the top and the two sides, with no tunnelling, diffusion or count of equivalent paths. Where two fragments meet, a constant is per site, and is to be multiplied by both coverages. The adsorbate's atoms vibrate harmonically on a rigid slab, with imaginary modes and those under 50 cm⁻¹ raised to that, which understates the entropy of what is loosely bound. They leave out the layer's own vibrations and the entropy of its arrangements.", "°C": [200, 300, 400], "forward": {"rev-vdW-DF2_zero_point_change_to_the_top_eV": -0.1, "rev-vdW-DF2_prefactor_over_the_top_at_300_°C_per_s": "2.3e+13", "log10_rate_constant_per_s": {"rev-vdW-DF2": [2.2, 4.3, 5.7], "r²SCAN+rVV10": [1.5, 3.7, 5.2], "optB88-vdW": [2.3, 4.3, 5.7], "RPBE": [2.3, 4.3, 5.7], "range": [0.8, 0.6, 0.5], "range_without_RPBE": [0.8, 0.6, 0.5]}}, "backward": {"rev-vdW-DF2_zero_point_change_to_the_top_eV": 0.0, "rev-vdW-DF2_prefactor_over_the_top_at_300_°C_per_s": "1.3e+12", "log10_rate_constant_per_s": {"rev-vdW-DF2": [7.2, 8.0, 8.6], "r²SCAN+rVV10": [6.6, 7.5, 8.2], "optB88-vdW": [6.4, 7.4, 8.1], "RPBE": [6.1, 7.1, 7.8], "range": [1.1, 0.9, 0.8], "range_without_RPBE": [0.8, 0.6, 0.5]}}}, "in_rev-vdW-DF2": {"apart": {"CNC(CH2)NC*": "C to 3 Ru (×2); N to 1 Ru (×2); C to 1 Ru", "CN*": "C to 2 Ru; N to 1 Ru", "CH2CNC*": "C to 3 Ru (×2); N to 1 Ru; C to 1 Ru"}, "along_the_path": {"before": {"eV_against_the_top_on_the_structures_mesh": -1.19, "parting_N2–C3_Å": 1.39, "bonded": "C to 3 Ru (×2); N to 1 Ru (×2); C to 1 Ru"}, "top": {"eV_against_the_top_on_the_structures_mesh": 0.0, "parting_N2–C3_Å": 2.05, "bonded": "C to 3 Ru (×3); N to 1 Ru (×2); C to 1 Ru"}, "after": {"eV_against_the_top_on_the_structures_mesh": -0.23, "parting_N2–C3_Å": 2.83, "bonded": "C to 3 Ru (×3); N to 2 Ru; C to 1 Ru; N to 1 Ru"}}, "at_the_top": {"bonds_to_the_slab_Å": {"C1–Ru(s)": [2.05, 2.06, 2.17], "N2–Ru(s)": [2.22], "C3–Ru(s)": [2.22, 2.35, 2.54], "C4–Ru(s)": [2.21], "N7–Ru(s)": [2.14], "C8–Ru(s)": [2.0, 2.02, 2.05]}, "own_bonds_Å": {"C1–N2": 1.25, "C3–C4": 1.43, "C4–H5": 1.09, "C4–H6": 1.1, "C3–N7": 1.38, "N7–C8": 1.36}, "bader_charge_e": -1.2, "bader_charges_e": {"C1": 0.34, "N2": -0.95, "C3": 0.27, "C4": -0.11, "H5": 0.1, "H6": 0.08, "N7": -0.99, "C8": 0.06}, "work_function_eV": {"the_layer_alone": 6.03, "with_it": 6.2}, "wavenumbers_cm-1": "324i 202 248 255 296 319 350 412 436 461 466 513 550 638 649 862 905 1003 1144 1268 1379 1503 3003 3095", "to_the_nearest_spectators_Å": ["H6–C(l) 2.70", "H5–C(l) 3.01", "C8–C(l) 3.01"], "structure_Å": "C1 0.00 0.00 1.39; N2 -0.76 -0.64 2.15; C3 -2.60 0.16 1.74; C4 -3.70 -0.66 2.16; H5 -3.46 -1.66 2.51; H6 -4.49 -0.16 2.73; N7 -2.47 1.51 1.99; C8 -1.54 2.19 1.27; Ru(s) -1.51 -0.82 0.08; Ru(s) -0.08 1.55 0.05; Ru(s) 1.27 -0.82 -0.01; Ru(s) -4.18 -0.81 0.01; Ru(s) -2.92 1.57 -0.11; Ru(s) -1.48 3.90 0.18; C(l) -6.62 0.92 1.47; C(l) -2.82 -4.42 1.46; C(l) -0.99 5.13 1.65"}}, "run_times": ["a search for a fragment's layers with the learned potential PET-MAD (92 atoms): 2,597 s on 16 vCPUs (AMD EPYC).", "anneals by molecular dynamics, and relaxations with a learned potential, and not DFT (72 atoms): 76 s on one shared H100.", "relaxations with a learned potential, and not DFT (72 atoms): 1 s on one shared H100.", "rev-vdW-DF2 relaxation of a slab in our DFT code, 4 runs (72 atoms): 41 to 58 s each on 16 vCPUs (AMD EPYC).", "rev-vdW-DF2 single point on a slab in our DFT code, with a search for lower electronic states, 3 runs (72 to 80 atoms): 35 to 508 s each on 16 vCPUs (AMD EPYC, Intel Xeon).", "a search for a fragment's poses with the learned potential PET-MAD (72 atoms): 233 s on 16 vCPUs (AMD EPYC).", "a search for a step's saddles with the learned potential PET-MAD, 2 runs (72 to 80 atoms): 232 to 731 s each on 16 vCPUs (AMD EPYC, Intel Xeon).", "a search for a fragment's poses among spectators with the learned potential PET-MAD (80 atoms): 342 s on 16 vCPUs (AMD EPYC).", "rev-vdW-DF2 search for a saddle and its ends in our DFT code, with the learned potential PET-MAD choosing the steps (80 atoms): 830 s on 16 vCPUs (AMD EPYC).", "r²SCAN+rVV10 single point on a slab in our DFT code, with a search for lower electronic states, 2 runs (72 to 80 atoms): 113 to 147 s each on 16 vCPUs (AMD EPYC).", "optB88-vdW single point on a slab in our DFT code, with a search for lower electronic states, 2 runs (72 to 80 atoms): 52 to 60 s each on 16 vCPUs (AMD EPYC).", "RPBE single point on a slab in our DFT code, with a search for lower electronic states, 2 runs (72 to 80 atoms): 32 to 59 s each on 16 vCPUs (AMD EPYC).", "rev-vdW-DF2 force constants of an adsorbate by finite differences in our DFT code, 2 runs (80 atoms): 448 to 686 s each on 16 vCPUs (Intel Xeon)."]}